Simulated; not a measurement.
{"formula": "Na2Pa2USe6", "space_group": "C2/m", "property": "orbital make-up of the electronic states", "method": {"name": "r²SCAN+rVV10, with Löwdin's projections of the states", "program": "our DFT code", "known_error": "In our tests on 61 crystals, our DFT code and VASP agreed within 0.05 eV on a centre and 1 point on a share nine times in ten, but another choice of orbitals often changes a share by 10 to 60% of itself, and typically moves a centre by 0.1 eV, or by 0.3 for an early metal's d and 0.7 for a metal's p."}, "notes": ["Our DFT code projects the states on free atoms' orbitals, made orthogonal by Löwdin's method, and our own script averages over energy, so counts and shares are approximate.", "A shell's centre is the mean energy of the middle 80% of its filled states, over all its element's atoms, and its marks are the means around their 10% and 90% points. Its count includes its share of the bonds, so a formally empty shell has one too.", "In reality the 5f states of Pa and U are much changed by spin–orbit coupling and by correlation, which are left out, so their figures are only a rough guide.", "The shares of the highest filled and the lowest empty state are means over any states that are degenerate with them. Those within 0.3 eV can differ, since a flatter band nearby can outweigh that state.", "The rest of the states lies in shells that aren't named, such as most elements' outer s, or in no orbital, as between the atoms. Most metals' empty p shells aren't projected on, so their neighbours' counts and shares take in part of that weight.", "The d shells of Pa and U are wide enough to take in part of the neighbours' states, so their weight in the filled states can be too high.", "These states are calculated without spin–orbit coupling, which would split Se 4p.", "The remaining notes are on the crystal's structure and ground state.", "Few compounds of Pa have been made, so a missing competing phase is likelier than usual.", "A partly filled 5f shell has several states in r²SCAN, and a calculation can end in one that is up to 0.1 eV per atom above the lowest, with another gap and another ranking of the magnetic orders.", "The ground state's moments on protactinium and uranium are the spins alone, without the orbital moments that spin–orbit coupling brings. The real moments on protactinium and uranium, and their order, may be quite different, or they may vanish.", "r²SCAN puts the filled 5f levels of protactinium and uranium too high and the empty ones too low, so the real gap may be much wider than r²SCAN's.", "The ground state's band edges weren't searched for again with spin–orbit coupling, so its gap with that may be too wide. The ground state's two gaps alone don't show whether spin–orbit coupling has inverted the bands.", "r²SCAN+rVV10 can choose the wrong magnetic order, or give one to a crystal that really has none."], "caution": "The crystal's structure or ground state is in some doubt; see the notes after the results.", "values": {"filled_shells": {"Pa 6d": {"electrons_per_atom": 2.5, "centre_eV": null, "lower_mark_eV": null, "upper_mark_eV": -1.3}, "Pa 5f": {"electrons_per_atom": 1.8, "centre_eV": -1.17, "lower_mark_eV": -3.5, "upper_mark_eV": -0.1}, "U 6d": {"electrons_per_atom": 2.2, "centre_eV": null, "lower_mark_eV": null, "upper_mark_eV": -1.4}, "U 5f": {"electrons_per_atom": 3.1, "centre_eV": -0.82, "lower_mark_eV": -2.8, "upper_mark_eV": -0.5}, "Se 4p": {"electrons_per_atom": 4.5, "centre_eV": -3.58, "lower_mark_eV": -4.8, "upper_mark_eV": -2.6}}, "shares_within_0.3_eV_of_the_valence_band_top_percent": {"Pa 5f": 65, "Pa 6d": 15, "U 6d": 6, "U 5f": 5, "Se 4p": 5, "the rest": 3}, "shares_within_0.3_eV_of_the_conduction_band_bottom_percent": {"Pa 5f": 74, "Pa 6d": 8, "U 6d": 7, "U 5f": 5, "Se 4p": 4, "the rest": 2}, "shares_of_the_highest_filled_state_percent": {"Pa 5f": 50, "Pa 6d": 20, "U 6d": 10, "Se 4p": 9, "U 5f": 8, "the rest": 3}, "shares_of_the_lowest_empty_state_percent": {"Pa 5f": 82, "Pa 6d": 6, "U 5f": 6, "Se 4p": 3, "U 6d": 2, "the rest": 1}}, "structure": {"cell": {"a": 7.114, "b": 12.322, "c": 7.361, "beta": 108.45}, "sites": [["Na", "4g", 0, 0.1661, 0], ["Pa", "4h", 0, 0.3364, 0.5], ["U", "2c", 0, 0, 0.5], ["Se", "4i", 0.2574, 0, 0.2575], ["Se", "8j", 0.2465, 0.1702, 0.7368]], "relaxed_in": "r²SCAN+rVV10", "starting_structure": "a calculated one from the Alexandria database"}, "ground_state": {"method": "r²SCAN+rVV10", "program": "our DFT code", "energy_above_hull_meV_per_atom": 68, "magnetic_order": "antiferromagnetic", "kind_of_order_is_decided_in_this_method": false}, "notes_on_the_results": {"notes": ["Part of Pa 6d lies far down, among the s bands, which pull its lower mark down to −12.9 eV, and can pull its centre too, which comes out at −4.69 eV, so neither is given as a value.", "Part of U 6d lies far down, among the s bands, which pull its lower mark down to −12.8 eV, and can pull its centre too, which comes out at −4.61 eV, so neither is given as a value.", "Energies are from the valence-band top, and states are counted down to −12 eV, or −17 for Pa 6d, U 6d and Se 4p. A shell may have gaps between its marks, so its centre is a mean and needn't be a level. Weight in a distant band can pull a mark far out, and the centre too.", "The remaining notes are on the crystal's structure and ground state.", "The magnetic order is undecided, since the lowest states are too close to rank with confidence."]}, "run_times": {"this_property": ["Our DFT code, r²SCAN+rVV10 single point with density of states (22 atoms, 108 k-points, 324-point k-mesh for the density of states, spin-polarised): 4.5 min on 16 vCPUs (Intel Xeon)."]}}